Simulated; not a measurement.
{"material": "NiAl(110) on Ga-ended Ti₂GaC(0001) (211 MAX structure)", "family": "metal films on conducting carbides and nitrides", "design": {"metal": "NiAl(110)", "substrate": "Ti2GaC(0001):Ga"}, "interface": "NiAl(110) on Ga-ended Ti₂GaC(0001) (211 MAX structure)", "metal_structure": "caesium chloride", "model": "A clean film on a clean face, at 0 K. It is strained to a common cell with at least six of its atoms to a layer, and never to a smaller one or a multiple of that, even where the two lattices match, so it usually meets the face at many different sites. The work of adhesion is the work to part them, or twice the metal's surface energy if that is less. The contact angle follows from it by the Young–Dupré equation.", "method": "r²SCAN+rVV10 with PAW at 450 eV, in the DFT code. The learned potential PET-MAD searched for the face's reconstruction and the film's placing, and DFT relaxed the lowest that it found, with the ceramic's lower half held and the film's outer layers rigid. There is no dipole correction. Each material's crystal and surface energy, and an insulator's band edges, were calculated once beforehand, and aren't among this design's timed runs.", "check_against_measurements": {"summary": "The work of adhesion was compared with published wetting, mostly read at second hand (Samsonov 1980, Xiao 1996, Nicholas 1998, Frage 2002, and others). Nearly all is of liquid drops, whose works were divided by 0.78, the median ratio of the liquids' measured tensions to the calculated surface energies. Only six pairs on these crystals were scored, too few for a verdict. Changes between Ag, Cu, Co and Ni on TiN were 0.89 J/m² off, against 1.68 for predicting none. The one change of substrate was 2.7 J/m² off, against a single doubtful angle for Co on ZrN, so the least change is supported only for a change of metal. On TiN and TiC, Ag, Cu, Co and Sn came out 0.5 to 1.2 J/m² too high. Pairs that reacted in the laboratory or were disputed were left out, though some are allowed here, such as Co on TiC. The angle was not scored, and the height is unchecked. Those six are all on the rock salt structure. Two that were found later, Cu on Mo₂C and Ag on Ti₂SnC, were missed by 0.1 and 0.2 J/m². The second was calculated to wet fully, so its value is just twice silver's surface energy. The other structures are unchecked, as are films of Sb, Bi and compounds.", "properties": {"work of adhesion": {"bar": "missed, with an error in a change of 1.30 J/m² where at most 0.45 was allowed, on 4 independent changes where 8 were needed", "least_change_taken_as_resolved": "1.5 J/m²"}}}, "warnings": ["This face's ending names its highest atoms, or an ionic crystal's highest cation, which needn't make up its whole outer plane.", "The film is perfectly ordered, and none of its elements is let gather at a face. Its contact angle is only formal."], "work_of_adhesion_J_per_m2": 2.79, "work_to_part_J_per_m2": 2.79, "work_to_part_before_sides_relax_J_per_m2": 3.12, "work_to_part_by_PET_MAD_J_per_m2": 2.3, "given_back_as_sides_relax_J_per_m2": {"film": 0.22, "ceramic": 0.1}, "contact_angle_degrees": 67, "metal_surface_energy_J_per_m2": 2.0, "ceramic_surface_energy_mean_of_both_faces_J_per_m2": 2.48, "first_layer_above_highest_ceramic_atom_angstrom": 2.1, "first_layer_to_nearest_ceramic_atom": {"Al–Ti": {"least_angstrom": 4.4, "mean_angstrom": 4.53, "film_atoms": 8, "film_atoms_near_the_least": 8, "near_means_within_angstrom": 0.35}, "Al–C": {"least_angstrom": 5.52, "mean_angstrom": 5.66, "film_atoms": 8, "film_atoms_near_the_least": 8, "near_means_within_angstrom": 0.35}, "Al–Ga": {"least_angstrom": 2.57, "mean_angstrom": 2.63, "film_atoms": 8, "film_atoms_near_the_least": 8, "near_means_within_angstrom": 0.35}, "Ni–Ti": {"least_angstrom": 4.09, "mean_angstrom": 4.5, "film_atoms": 8, "film_atoms_near_the_least": 4, "near_means_within_angstrom": 0.35}, "Ni–C": {"least_angstrom": 5.44, "mean_angstrom": 5.6, "film_atoms": 8, "film_atoms_near_the_least": 7, "near_means_within_angstrom": 0.35}, "Ni–Ga": {"least_angstrom": 2.32, "mean_angstrom": 2.46, "film_atoms": 8, "film_atoms_near_the_least": 8, "near_means_within_angstrom": 0.35}}, "in_the_top_angstrom_of_a_cell_of_the_bare_face": "1 Ga", "area_angstrom2": 89.3, "film_principal_strains": [0.0152, -0.048], "angle_as_laid_between_film_shortest_in_plane_bond_and_face_shortest_repeat_degrees": 7.6, "k_mesh": [3, 3, 1], "crystals": ["Ti₂GaC is indexed in P63/mmc, with a = 3.061 Å, c = 13.313 Å, as DFT relaxed it. It started from the Materials Project's entry mp-12537, which PET-MAD relaxed first.", "NiAl is indexed in Pm-3m, with a = 2.857 Å, as DFT relaxed it. It started from the Crystallography Open Database's entry 9008802, which PET-MAD relaxed first."], "structure_relaxed_by_PET_MAD": {"cell_angstrom": [[-1.531, 7.953, 0.0], [-10.714, -2.651, 0.0], [0.0, 0.0, 30.461]], "elements": ["Ti", "Ti", "Ti", "Ti", "Ti", "Ti", "Ti", "Ti", "Ti", "Ti", "Ti", "C", "C", "C", "C", "C", "C", "C", "C", "C", "C", "C", "Ti", "Ti", "Ti", "Ti", "Ti", "Ti", "Ti", "Ti", "Ti", "Ti", "Ti", "Ga", "Ga", "Ga", "Ga", "Ga", "Ga", "Ga", "Ga", "Ga", "Ga", "Ga", "Ti", "Ti", "Ti", "Ti", "Ti", "Ti", "Ti", "Ti", "Ti", "Ti", "Ti", "C", "C", "C", "C", "C", "C", "C", "C", "C", "C", "C", "Ti", "Ti", "Ti", "Ti", "Ti", "Ti", "Ti", "Ti", "Ti", "Ti", "Ti", "Ga", "Ga", "Ga", "Ga", "Ga", "Ga", "Ga", "Ga", "Ga", "Ga", "Ga", "Al", "Al", "Al", "Al", "Al", "Al", "Al", "Al", "Ni", "Ni", "Ni", "Ni", "Ni", "Ni", "Ni", "Ni", "Al", "Al", "Al", "Al", "Al", "Al", "Al", "Al", "Ni", "Ni", "Ni", "Ni", "Ni", "Ni", "Ni", "Ni", "Al", "Al", "Al", "Al", "Al", "Al", "Al", "Al", "Ni", "Ni", "Ni", "Ni", "Ni", "Ni", "Ni", "Ni", "Al", "Al", "Al", "Al", "Al", "Al", "Al", "Al", "Ni", "Ni", "Ni", "Ni", "Ni", "Ni", "Ni", "Ni"], "positions_angstrom": [[-7.654, 0.883, 5.5], [-9.184, 3.534, 5.5], [-4.592, 0.883, 5.5], [-6.123, 3.534, 5.5], [-7.654, 6.185, 5.5], [-1.531, 0.883, 5.5], [-3.062, 3.534, 5.5], [-4.592, 6.185, 5.5], [-9.184, -1.768, 5.5], [-10.715, 0.883, 5.5], [-1.531, 6.185, 5.5], [-9.185, -0.0, 6.615], [-10.715, 2.651, 6.615], [-6.124, -0.0, 6.615], [-7.654, 2.651, 6.615], [-9.185, 5.302, 6.615], [-3.062, -0.0, 6.615], [-4.593, 2.651, 6.615], [-6.124, 5.302, 6.615], [-1.532, 7.953, 6.615], [-1.532, 2.651, 6.615], [-3.062, 5.302, 6.615], [-9.185, 1.767, 7.781], [-10.715, 4.418, 7.781], [-6.124, 1.767, 7.781], [-7.654, 4.418, 7.781], [-7.654, -0.884, 7.781], [-3.062, 1.767, 7.781], [-4.593, 4.418, 7.781], [-4.593, -0.884, 7.781], [-10.715, -0.884, 7.781], [-1.532, 4.418, 7.781], [-3.062, 7.07, 7.781], [-7.653, 0.884, 9.956], [-9.184, 3.535, 9.956], [-4.592, 0.884, 9.956], [-6.122, 3.535, 9.956], [-7.653, 6.186, 9.956], [-1.531, 0.884, 9.956], [-3.061, 3.535, 9.956], [-4.592, 6.186, 9.956], [-9.184, -1.767, 9.956], [-10.714, 0.884, 9.956], [-1.531, 6.186, 9.956], [-9.169, 1.781, 12.144], [-10.712, 4.416, 12.142], [-6.122, 1.782, 12.164], [-7.649, 4.423, 12.17], [-7.652, -0.881, 12.144], [-3.073, 1.766, 12.135], [-4.603, 4.407, 12.152], [-4.599, -0.891, 12.146], [-10.711, -0.892, 12.125], [-1.521, 4.414, 12.124], [-3.06, 7.062, 12.124], [-9.178, -0.005, 13.268], [-10.71, 2.65, 13.287], [-6.125, 0.002, 13.299], [-7.644, 2.677, 13.325], [-9.192, 5.312, 13.298], [-3.066, -0.008, 13.269], [-4.6, 2.648, 13.323], [-6.127, 5.298, 13.314], [-1.54, 7.938, 13.28], [-1.518, 2.644, 13.256], [-3.05, 5.286, 13.264], [-7.652, 0.905, 14.419], [-9.2, 3.559, 14.45], [-4.591, 0.86, 14.436], [-6.106, 3.558, 14.511], [-7.672, 6.206, 14.451], [-1.552, 0.874, 14.402], [-3.031, 3.516, 14.404], [-4.563, 6.183, 14.4], [-9.22, -1.772, 14.429], [-10.684, 0.878, 14.401], [-1.534, 6.159, 14.428], [-9.017, 1.961, 16.588], [-10.857, 4.399, 16.718], [-5.969, 1.602, 16.695], [-8.08, 4.706, 16.722], [-8.254, -0.559, 16.599], [-3.108, 1.607, 16.624], [-4.144, 4.538, 16.572], [-4.525, -1.488, 16.64], [-10.946, -0.904, 16.549], [-1.409, 4.126, 16.569], [-2.988, 7.088, 16.612], [-8.606, 7.158, 18.892], [-9.4, 11.08, 18.853], [-11.307, 6.475, 18.837], [-12.087, 10.443, 18.812], [-14.015, 5.837, 18.835], [-14.821, 9.79, 18.868], [-16.682, 5.211, 18.861], [-17.489, 9.082, 18.831], [-7.675, 9.473, 19.018], [-6.945, 5.491, 18.803], [-10.318, 8.8, 18.761], [-9.578, 4.817, 18.838], [-13.057, 8.161, 18.732], [-12.286, 4.164, 18.784], [-15.738, 7.446, 18.956], [-15.042, 3.469, 18.538], [-9.058, 9.112, 20.924], [-8.264, 5.149, 20.892], [-11.714, 8.462, 20.846], [-10.951, 4.48, 20.871], [-14.363, 7.807, 20.889], [-13.64, 3.812, 20.835], [-17.055, 7.138, 20.956], [-16.286, 3.159, 20.842], [-7.295, 7.471, 20.904], [-8.076, 11.45, 20.896], [-10.006, 6.796, 20.88], [-10.762, 10.786, 20.888], [-12.675, 6.128, 20.871], [-13.429, 10.131, 20.861], [-15.328, 5.477, 20.914], [-16.109, 9.433, 20.895], [-8.648, 7.131, 22.941], [-9.414, 11.108, 22.941], [-11.327, 6.468, 22.941], [-12.092, 10.445, 22.941], [-14.005, 5.806, 22.941], [-14.771, 9.782, 22.941], [-16.684, 5.143, 22.941], [-17.449, 9.119, 22.941], [-7.692, 9.451, 22.941], [-6.926, 5.474, 22.941], [-10.37, 8.788, 22.941], [-9.605, 4.811, 22.941], [-13.049, 8.125, 22.941], [-12.283, 4.149, 22.941], [-15.727, 7.462, 22.941], [-14.962, 3.486, 22.941], [-9.031, 9.119, 24.961], [-8.266, 5.143, 24.961], [-11.709, 8.457, 24.961], [-10.944, 4.48, 24.961], [-14.388, 7.794, 24.961], [-13.623, 3.817, 24.961], [-17.066, 7.131, 24.961], [-16.301, 3.154, 24.961], [-7.309, 7.462, 24.961], [-8.074, 11.439, 24.961], [-9.988, 6.8, 24.961], [-10.753, 10.776, 24.961], [-12.666, 6.137, 24.961], [-13.431, 10.114, 24.961], [-15.345, 5.474, 24.961], [-16.11, 9.451, 24.961]]}, "structure_relaxed_by_DFT": {"cell_angstrom": [[-1.531, 7.953, 0.0], [-10.714, -2.651, 0.0], [0.0, 0.0, 30.461]], "elements": ["Ti", "Ti", "Ti", "Ti", "Ti", "Ti", "Ti", "Ti", "Ti", "Ti", "Ti", "C", "C", "C", "C", "C", "C", "C", "C", "C", "C", "C", "Ti", "Ti", "Ti", "Ti", "Ti", "Ti", "Ti", "Ti", "Ti", "Ti", "Ti", "Ga", "Ga", "Ga", "Ga", "Ga", "Ga", "Ga", "Ga", "Ga", "Ga", "Ga", "Ti", "Ti", "Ti", "Ti", "Ti", "Ti", "Ti", "Ti", "Ti", "Ti", "Ti", "C", "C", "C", "C", "C", "C", "C", "C", "C", "C", "C", "Ti", "Ti", "Ti", "Ti", "Ti", "Ti", "Ti", "Ti", "Ti", "Ti", "Ti", "Ga", "Ga", "Ga", "Ga", "Ga", "Ga", "Ga", "Ga", "Ga", "Ga", "Ga", "Al", "Al", "Al", "Al", "Al", "Al", "Al", "Al", "Ni", "Ni", "Ni", "Ni", "Ni", "Ni", "Ni", "Ni", "Al", "Al", "Al", "Al", "Al", "Al", "Al", "Al", "Ni", "Ni", "Ni", "Ni", "Ni", "Ni", "Ni", "Ni", "Al", "Al", "Al", "Al", "Al", "Al", "Al", "Al", "Ni", "Ni", "Ni", "Ni", "Ni", "Ni", "Ni", "Ni", "Al", "Al", "Al", "Al", "Al", "Al", "Al", "Al", "Ni", "Ni", "Ni", "Ni", "Ni", "Ni", "Ni", "Ni"], "positions_angstrom": [[-7.654, 0.883, 5.5], [-9.184, 3.534, 5.5], [-4.592, 0.883, 5.5], [-6.123, 3.534, 5.5], [-7.654, 6.185, 5.5], [-1.531, 0.883, 5.5], [-3.062, 3.534, 5.5], [-4.592, 6.185, 5.5], [-9.184, -1.768, 5.5], [-10.715, 0.883, 5.5], [-1.531, 6.185, 5.5], [-9.185, -0.0, 6.615], [-10.715, 2.651, 6.615], [-6.124, -0.0, 6.615], [-7.654, 2.651, 6.615], [-9.185, 5.302, 6.615], [-3.062, -0.0, 6.615], [-4.593, 2.651, 6.615], [-6.124, 5.302, 6.615], [-1.532, 7.953, 6.615], [-1.532, 2.651, 6.615], [-3.062, 5.302, 6.615], [-9.185, 1.767, 7.781], [-10.715, 4.418, 7.781], [-6.124, 1.767, 7.781], [-7.654, 4.418, 7.781], [-7.654, -0.884, 7.781], [-3.062, 1.767, 7.781], [-4.593, 4.418, 7.781], [-4.593, -0.884, 7.781], [-10.715, -0.884, 7.781], [-1.532, 4.418, 7.781], [-3.062, 7.07, 7.781], [-7.653, 0.884, 9.956], [-9.184, 3.535, 9.956], [-4.592, 0.884, 9.956], [-6.122, 3.535, 9.956], [-7.653, 6.186, 9.956], [-1.531, 0.884, 9.956], [-3.061, 3.535, 9.956], [-4.592, 6.186, 9.956], [-9.184, -1.767, 9.956], [-10.714, 0.884, 9.956], [-1.531, 6.186, 9.956], [-9.172, 1.784, 12.143], [-10.717, 4.421, 12.138], [-6.127, 1.78, 12.174], [-7.653, 4.423, 12.172], [-7.653, -0.882, 12.146], [-3.084, 1.766, 12.143], [-4.609, 4.408, 12.158], [-4.606, -0.89, 12.155], [-10.719, -0.889, 12.123], [-1.53, 4.42, 12.122], [-3.07, 7.063, 12.126], [-9.185, -0.002, 13.261], [-10.714, 2.658, 13.274], [-6.13, 0.004, 13.304], [-7.651, 2.673, 13.326], [-9.197, 5.312, 13.294], [-3.073, -0.005, 13.275], [-4.607, 2.649, 13.331], [-6.134, 5.3, 13.318], [-1.546, 7.944, 13.27], [-1.528, 2.648, 13.252], [-3.056, 5.292, 13.263], [-7.668, 0.893, 14.419], [-9.205, 3.556, 14.445], [-4.594, 0.858, 14.452], [-6.119, 3.554, 14.506], [-7.68, 6.206, 14.453], [-1.55, 0.877, 14.398], [-3.036, 3.527, 14.407], [-4.567, 6.188, 14.402], [-9.224, -1.772, 14.417], [-10.704, 0.886, 14.38], [-1.535, 6.173, 14.419], [-9.096, 1.877, 16.561], [-10.866, 4.455, 16.683], [-5.994, 1.589, 16.7], [-8.065, 4.718, 16.703], [-8.163, -0.678, 16.584], [-3.093, 1.696, 16.628], [-4.18, 4.531, 16.555], [-4.518, -1.384, 16.621], [-10.928, -0.868, 16.531], [-1.356, 4.242, 16.55], [-3.004, 7.084, 16.586], [-8.596, 7.149, 18.901], [-9.396, 11.073, 18.826], [-11.309, 6.468, 18.822], [-12.072, 10.438, 18.808], [-14.004, 5.845, 18.813], [-14.829, 9.78, 18.848], [-16.671, 5.223, 18.852], [-17.486, 9.081, 18.813], [-7.679, 9.471, 19.019], [-6.935, 5.491, 18.776], [-10.307, 8.778, 18.722], [-9.575, 4.808, 18.82], [-13.044, 8.165, 18.705], [-12.284, 4.142, 18.725], [-15.731, 7.459, 18.965], [-15.036, 3.484, 18.489], [-9.063, 9.11, 20.902], [-8.257, 5.15, 20.864], [-11.707, 8.465, 20.816], [-10.954, 4.479, 20.838], [-14.35, 7.812, 20.868], [-13.64, 3.811, 20.795], [-17.055, 7.138, 20.942], [-16.278, 3.158, 20.807], [-7.287, 7.469, 20.889], [-8.074, 11.445, 20.88], [-10.01, 6.789, 20.866], [-10.757, 10.802, 20.88], [-12.672, 6.124, 20.875], [-13.426, 10.133, 20.836], [-15.321, 5.488, 20.903], [-16.108, 9.425, 20.884], [-8.646, 7.132, 22.92], [-9.412, 11.109, 22.92], [-11.325, 6.469, 22.92], [-12.09, 10.446, 22.92], [-14.003, 5.806, 22.92], [-14.769, 9.783, 22.92], [-16.682, 5.144, 22.92], [-17.447, 9.12, 22.92], [-7.69, 9.452, 22.92], [-6.924, 5.475, 22.92], [-10.368, 8.789, 22.92], [-9.603, 4.812, 22.92], [-13.047, 8.126, 22.92], [-12.282, 4.15, 22.92], [-15.725, 7.463, 22.92], [-14.96, 3.487, 22.92], [-9.029, 9.12, 24.941], [-8.264, 5.144, 24.941], [-11.708, 8.458, 24.941], [-10.942, 4.481, 24.941], [-14.386, 7.795, 24.941], [-13.621, 3.818, 24.941], [-17.065, 7.132, 24.941], [-16.299, 3.155, 24.941], [-7.307, 7.463, 24.941], [-8.072, 11.44, 24.941], [-9.986, 6.801, 24.941], [-10.751, 10.777, 24.941], [-12.664, 6.138, 24.941], [-13.429, 10.114, 24.941], [-15.343, 5.475, 24.941], [-16.108, 9.452, 24.941]]}, "run_times": ["search of a film's placings with PET-MAD (152 atoms): 119 s on 16 vCPUs (AMD EPYC).", "r²SCAN+rVV10 relaxation of a slab, 5 runs (64 to 152 atoms): 67 to 507 s each on 16 vCPUs (AMD EPYC, Intel Xeon)."]}